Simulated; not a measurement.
{"formula": "Nb3W2Mo", "space_group": "Imma", "property": "orbital make-up of the electronic states", "method": {"name": "r²SCAN, with Löwdin's projections of the states", "program": "our DFT code", "known_error": "In our tests on 61 crystals, our DFT code and VASP agreed within 0.05 eV on a centre and 1 point on a share nine times in ten, but another choice of orbitals often changes a share by 10 to 60% of itself, and typically moves a centre by 0.1 eV, or by 0.3 for an early metal's d and 0.7 for a metal's p."}, "notes": ["Our DFT code projects the states on free atoms' orbitals, made orthogonal by Löwdin's method, and our own script averages over energy, so counts and shares are approximate.", "A shell's centre is the mean energy of the middle 80% of its filled states, over all its element's atoms, and its marks are the means around their 10% and 90% points. Its count includes its share of the bonds, so a formally empty shell has one too.", "Energies are from the Fermi level, and states are counted down to −17 eV. A shell may have gaps between its marks, so its centre is a mean and needn't be a level. Weight in a distant band can pull a mark far out, and the centre too.", "Densities of states are of both spins, and are converged to about 5%, except beside narrow peaks and in dips. Those at the Fermi level are averaged over about 0.1 eV, so beside a steep edge they take in its tail.", "The rest of the states lies in shells that aren't named, such as most elements' outer s, or in no orbital, as between the atoms. Most metals' empty p shells aren't projected on, so their neighbours' counts and shares take in part of that weight.", "These states are calculated without spin–orbit coupling, which would split W 5d."], "structure": {"cell": {"a": 4.56, "b": 6.448, "c": 13.679}, "sites": [["Nb", "4a", 0, 0, 0], ["Nb", "8h", 0, 0.0012, 0.333], ["W", "4e", 0, 0.25, 0.501], ["W", "4e", 0, 0.25, 0.8331], ["Mo", "4e", 0, 0.25, 0.166]], "relaxed_in": "r²SCAN", "starting_structure": "a calculated one from the Alexandria database"}, "values": {"filled_shells": {"Nb 4d": {"electrons_per_atom": 4.2, "centre_eV": -2.12, "lower_mark_eV": -4.0, "upper_mark_eV": -0.5}, "W 5d": {"electrons_per_atom": 4.9, "centre_eV": -2.02, "lower_mark_eV": -3.8, "upper_mark_eV": -0.5}, "Mo 4d": {"electrons_per_atom": 5.3, "centre_eV": -1.96, "lower_mark_eV": -3.8, "upper_mark_eV": -0.5}}, "states_at_the_fermi_level_per_eV_per_atom": 0.56, "mean_states_per_eV_per_atom_in_ranges_from_the_fermi_level": {"−1.5 to 0 eV": 1.26, "−0.3 to 0 eV": 0.8, "0 to 0.3 eV": 0.49, "0 to 1.5 eV": 0.44}, "shares_at_the_fermi_level_percent": {"Nb 4d": 34, "W 5d": 31, "Mo 4d": 15, "the rest": 20}, "states_at_the_fermi_level_per_eV_per_atom_of_its_element": {"Nb 4d": 0.39, "W 5d": 0.51, "Mo 4d": 0.5}}, "ground_state": {"method": "r²SCAN", "program": "our DFT code", "energy_above_hull_meV_per_atom": 17, "magnetic_order": "none"}, "notes_on_the_results": {"notes": ["Within 1.5 eV of the Fermi level the density of states, per eV and atom and averaged over about 0.1 eV, is highest (1.80) at −0.75 eV. It stays above half of that from −2.38 to −0.18 eV, which reaches beyond those 1.5 eV. Within 1.5 eV of the Fermi level it is lowest (0.33) at +1.30 eV."]}, "run_times": {"this_property": ["Our DFT code, r²SCAN single point with density of states (12 atoms, 8×8×8 k-mesh, 15×15×15 k-mesh for the density of states): 51 s on 16 vCPUs (AMD EPYC)."]}}